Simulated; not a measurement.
{"formula": "CsRe6S8Br3", "space_group": "P2_1/c", "property": "relaxed structure and formation energy", "method": {"name": "r²SCAN", "program": "our DFT code", "known_error": "On compounds other than oxides and halides in our tests, it missed measured formation enthalpies by 0.06 eV per atom and volumes by 1.6% on average. Its competing phases and elements may have used any of our builds. Put on one zero, their energies agreed within 0.13 meV per atom in nine of ten, but about one magnetic run in fifty ended in another state."}, "notes": ["A learned potential took the relaxation's first steps, and DFT finished it. No distortion of lower symmetry was looked for, except any that an order of spins or orbitals brings, so the crystal may be unstable against one.", "The values with spin–orbit coupling rest on a further run, with no atom moved. All the others leave it out. In our tests on six compounds, our DFT code and VASP differed by 0.01 eV per atom on average in the coupling's effect on the formation energy.", "The hull is built from a list of measured and predicted phases of these elements, in the same method. Most of those were relaxed by a learned potential and then loosely by DFT, which in a few left the potential's cell as it was.", "In our tests the cohesive energies of 22 transition metals missed by 0.4 eV per atom on average, and a compound carries its elements' errors in proportion.", "A label such as Re1 counts that element's sites, in the structure's order.", "Our list of phases has no other structure of this formula, so none was compared.", "The gap in r²SCAN is typically 20 to 30% too narrow, by our tests."], "caution": "Some of these results are doubtful; see the notes after them.", "structure": {"cell": {"a": 6.395, "b": 19.088, "c": 15.781, "beta": 106.32}, "sites": [["Cs", "4e", 0.035, 0.0218, 0.2482], ["Re", "4e", 0.1705, 0.7378, 0.4588], ["Re", "4e", 0.2427, 0.2402, 0.4561], ["Re", "4e", 0.4223, 0.6653, 0.0478], ["Re", "4e", 0.4592, 0.705, 0.6046], ["Re", "4e", 0.4687, 0.7072, 0.8982], ["Re", "4e", 0.4945, 0.1629, 0.0451], ["S", "4e", 0.1565, 0.6427, 0.9088], ["S", "4e", 0.1558, 0.7219, 0.1068], ["S", "4e", 0.2236, 0.6198, 0.5133], ["S", "4e", 0.2336, 0.7, 0.3235], ["S", "4e", 0.229, 0.1404, 0.9061], ["S", "4e", 0.2282, 0.2195, 0.1042], ["S", "4e", 0.2956, 0.1223, 0.5103], ["S", "4e", 0.3056, 0.2023, 0.3209], ["Br", "4e", 0.3707, 0.547, 0.1143], ["Br", "4e", 0.4428, 0.0448, 0.1121], ["Br", "4e", 0.4663, 0.6373, 0.7522]], "relaxed_in": "r²SCAN", "before_relaxation": {"source": "a measured one from the Crystallography Open Database", "space_group": "P2_1/c", "cell": {"a": 6.348, "b": 18.55, "c": 15.589, "beta": 106.49}, "sites": [["Cs", "4e", 0.0346, 0.0204, 0.2481], ["Re", "4e", 0.166, 0.7381, 0.4588], ["Re", "4e", 0.2401, 0.2407, 0.4555], ["Re", "4e", 0.4238, 0.6632, 0.0504], ["Re", "4e", 0.4594, 0.7023, 0.6059], ["Re", "4e", 0.4668, 0.7047, 0.8975], ["Re", "4e", 0.4977, 0.1606, 0.047], ["S", "4e", 0.1529, 0.6385, 0.9105], ["S", "4e", 0.1579, 0.7217, 0.1104], ["S", "4e", 0.2171, 0.6162, 0.5118], ["S", "4e", 0.2274, 0.7005, 0.321], ["S", "4e", 0.2279, 0.1358, 0.9068], ["S", "4e", 0.2322, 0.219, 0.1073], ["S", "4e", 0.2905, 0.1188, 0.5083], ["S", "4e", 0.3005, 0.2031, 0.3178], ["Br", "4e", 0.3737, 0.5429, 0.1189], ["Br", "4e", 0.4472, 0.0404, 0.116], ["Br", "4e", 0.4677, 0.6319, 0.7528]]}}, "values": {"formation_energy_eV_per_atom": -0.845, "energy_above_hull_meV_per_atom": 2, "cohesive_energy_eV_per_atom": 4.93, "band_gap_eV": 1.83, "gap_is_direct": false, "least_direct_gap_eV": 1.91, "density_g_per_cm3": 6.27, "volume_Å3_per_atom": 25.68, "magnetic_order": "none", "formation_energy_with_spin_orbit_eV_per_atom": -0.815, "band_gap_with_spin_orbit_eV": 1.8, "least_direct_gap_with_spin_orbit_eV": 1.89, "dimensions_of_bonding": 3, "is_polar": false, "nearest_neighbours_Å": {"Re–S": 2.39, "Re–Br": 2.55, "Cs–Br": 3.82}, "neighbours": {"Cs": "5 Br at 3.82 to 4.09 Å and 4 S at 3.84 to 4.01 Å [2 more S at 4.41 to 4.44 Å]", "Re1 and Re2": "5 S at 2.39 to 2.49 Å and 5 Re (4 at 2.58 to 2.59 and 1 at 3.31 Å)", "Re3, Re4, Re5 and Re6": "4 S at 2.39 to 2.41 Å, 1 Br at 2.55 to 2.66 Å and 4 Re at 2.58 to 2.62 Å", "S1, S4, S5 and S8": "3 Re at 2.39 to 2.41 Å and 1 Cs at 3.84 to 4.01 Å", "S2 and S6": "4 Re at 2.40 to 2.49 Å", "S3 and S7": "3 Re at 2.39 to 2.40 Å", "Br1 and Br2": "1 Re at 2.55 Å and 2 Cs at 3.82 to 3.85 Å", "Br3": "2 Re at 2.65 and 2.66 Å (121° apart) and 1 Cs at 4.09 Å"}, "lowest_mixture_of_other_formulas": [{"formula": "CsRe3S4Br2", "space_group": "P2_1/c", "share_of_atoms": 0.556, "formation_energy_eV_per_atom": -0.981, "structure_is_from": "the Materials Project"}, {"formula": "Re3S4Br", "space_group": "P2_1/c", "share_of_atoms": 0.444, "formation_energy_eV_per_atom": -0.678, "structure_is_from": "the Materials Project"}], "energy_above_that_mixture_meV_per_atom": 2}, "measured": ["Measured at 293 K: a = 6.348 Å, b = 18.550 Å, c = 15.589 Å and β = 106.49° (Pilet et al., Zeitschrift für Kristallographie - New Crystal Structures 217, 11, 2002; COD 8100590). The relaxed volume is 5.0% larger. In the measured cell, the relaxed fractional coordinates put every atom within 0.11 Å of its measured place.", "Measured: volume 24.45 Å³/atom (293 K, diffraction)."], "notes_on_the_results": {"notes": ["Its volume ends 5% larger than in the measured structure from which it began, which is beyond the usual error.", "Through their 5 S, Re1 and Re2 each share edges with 5 Re, and corners with 2 Re (Re–S–Re 131 to 132°). Through their 4 S and 1 Br, Re3 and Re6 each share edges with 4 Re, and a corner with 1 Re (Re–S–Re 132°). Through their 4 S and 1 Br, Re4 and Re5 each share edges with 4 Re, and corners with 2 Re (Re–S/Br–Re 121 to 131°). That count leaves out Cs.", "The formation energy is relative to bcc Cs, hcp Re, orthorhombic S₈ and solid Br₂.", "The relaxed crystal is itself among the listed phases, one from the Materials Project, and the Materials Project or the COD lists a sample in its space group.", "No moments survive from a start with parallel spins.", "The band gap is indirect, from Γ to the zone-boundary point k = (0.5, 0, 0). The least direct gap lies at Γ. Here k is in the reciprocal axes of the conventional cell."]}, "run_times": {"relaxation_and_ground_state": ["The learned potential PET-MAD, first guess at the structure, which DFT may not use (72 atoms): 21 s on 4 vCPUs (AMD EPYC).", "Our DFT code, r²SCAN single point, 3 runs (72 atoms): from 20 s (6 k-points) to 50 s (20 k-points) on 16 vCPUs, summing to 93 s.", "Our DFT code, r²SCAN relaxation (72 atoms, 6 k-points, 8 steps): 56 s on 16 vCPUs (Intel Xeon).", "Our DFT code, r²SCAN single point with band energies, 3 runs (72 atoms, 6 k-points): from 41 s (bands at 25 k-points) to 83 s (bands at 27 k-points) on 16 vCPUs, summing to 2.9 min.", "Our DFT code, r²SCAN+SOC single point with band energies (72 atoms, 6 k-points, bands at 11 k-points): 2.3 min on 16 vCPUs (AMD EPYC).", "Together these used 2.1 vCPU-hours."]}}